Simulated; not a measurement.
{"formula": "InSiP3", "space_group": "Pnma", "property": "self-trapping of a carrier as a small polaron", "of": {"carrier": "hole"}, "method": {"name": "r²SCAN supercell at one k-point, searched from several distortions in PBEsol, with the carrier's self-interaction avoided by taking its energy from an orbital of the distorted, neutral cell and its forces from a run with a twentieth of it", "program": "VASP 6.6.1, with our DFT code for the permittivities", "known_error": "In 34 cases in oxides and halides, of which only three were free holes, it agreed with measurement on whether a carrier traps itself."}, "notes": ["A starting distortion around a single atom was calculated for P and In, and for no other element."], "caution": "The crystal's structure or ground state is in some doubt; see the notes after the results.", "structure": {"cell": {"a": 6.124, "b": 10.182, "c": 6.58}, "sites": [["In", "4a", 0, 0, 0], ["Si", "4c", 0.0005, 0.25, 0.4199], ["P", "4c", 0.1296, 0.25, 0.1011], ["P", "8d", 0.0968, 0.0665, 0.5927]], "relaxed_in": "r²SCAN", "starting_structure": "a calculated one from the Alexandria database"}, "values": {"trapping_energy_eV": 0.0}, "ground_state": {"method": "r²SCAN", "program": "our DFT code", "energy_above_hull_meV_per_atom": 19, "magnetic_order": "none"}, "notes_on_the_results": {"notes": ["The supercell has 80 atoms, and its images lie 12.2 Å apart. In that cell, at one mean-value k-point, away from Γ, VASP relaxed five starting distortions with PBEsol, in which none bound the hole, and then the likeliest of them with r²SCAN. In r²SCAN, at that k-point, the undistorted cell's highest filled orbital is 84% on P and 16% on In, counting only what lies within spheres about the atoms.", "No self-trapped hole was found. From the likeliest starting structure it spread too far to count as localised in both functionals, even when the forces that it exerts on the atoms were artificially increased. So the trapping energy is given as 0. A large polaron, wider than the cell, isn't ruled out.", "The remaining notes are on the crystal's structure and ground state.", "In r²SCAN, a gap as narrow as this crystal's is often half the real one, or less."]}, "run_times": {"this_property": ["Our DFT code, r²SCAN single point (20 atoms, 24 k-points): 14 s on 4 vCPUs (Intel Xeon).", "Our DFT code, r²SCAN DFPT Γ-point phonons, permittivity and Born charges with their ground state (20 atoms, 90 k-points, 360-point k-mesh for the density and further k-points of its own for the field's response): 3.6 min on 16 vCPUs (Intel Xeon)."]}}